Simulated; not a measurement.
{"material": "amorphous SiO₂/largely crystalline HfO₂ with an oxide layer of Pr, at 3.6×10¹⁴ cations/cm²", "family": "thinner and thicker dipole layers between amorphous silica and largely crystalline hafnia", "design": {"dopant": "Pr", "codopant": null, "share": 50, "cations": 4}, "added_cations_1e14_per_cm2": {"Pr": 3.63}, "method": "Learned potentials made this structure. NEP89 quenched the two films, and PET-MAD relaxed them, and then, with every mass set to 25 u, melted the middle of the stack at 5000 K, held it at 3200 K for 4.5 ps, cooled it to 1400 K in 9 ps and then to 100 K, and relaxed it. r²SCAN in our DFT code at 500 eV (PAW, Γ point, dipole correction) then relaxed it for up to 12 steps, towards 0.12 eV/Å. Atoms tagged 0 stayed where the potentials put them, and those tagged 2 moved as one body. The undoped stacks' and crystalline oxides' values were calculated beforehand in our DFT code, with the same PAW files. A threshold shift is the vacuum step of a blank, which is the same stack with a layer of HfO₂, less this stack's. The learned potential is poor for open 4f shells, so it melted La in place of Pr, and only the DFT relaxation tells the two apart. There Pr is trivalent, with its 4f electrons held in the core, so their levels are left out of the gap. The blank's layer has as many cations as this one. What HSE06 adds to the blank is taken from a blank with eight. No cell was tested for whether bonds still join the silica to the hafnia.", "check_against_measurements": "At this dose the method failed its check. With La, Al and Y, mean shifts from the blank were 0.165 V off, where predicting no shift gives 0.166, though the three came out in the measured order. From the stack with no layer, which wasn't the check's zero, they were 0.05 V off. The measured values were interpolated or scaled from other doses, and the other elements and quantities are unchecked at this one. No measured shift was compared for Pr.", "limits": "There is no silicon channel, gate metal or fixed charge, and the layer was put at the interface by hand. The potentials have no explicit long-range electrostatics. PET-MAD's energies favour large dipoles more than r²SCAN's do, so it probably exaggerates differences between layers. The slab's free faces can set its gap. The melt's height is fixed by an assumed volume for each oxide, which the added thickness mostly repeats.", "note": "This is one small glass. Its step scatters from glass to glass by 0.6 to 1.2 V, depending on the layer, so only the mean of many is a prediction. A state's shares are as our DFT code divides it among the atoms, and another division would give other shares.", "caution": "Some of these results are doubtful; see the notes after them.", "zero_of_the_shifts": "The blank only adds HfO₂ to HfO₂, which should shift nothing, yet its vacuum step lies 0.21 ± 0.05 V from that of the stack with no layer, for an unknown cause. So the zero of these shifts is unsure by about that much, and those from the blank were mostly more negative than the measured ones.", "threshold_shift_of_all_cells_V": {"mean": -0.309, "standard_error": 0.072, "cells": 127, "mean_from_the_stack_with_no_layer": -0.095}, "r2SCAN": {"vacuum_step_hafnia_less_silica_eV": -1.253, "slab_gap_eV": 4.466, "highest_filled_state_shares": {"O": 0.95, "Si": 0.0, "Hf": 0.04, "Pr": 0.01}, "lowest_empty_state_shares": {"O": 0.5, "Si": 0.05, "Hf": 0.24, "Pr": 0.22}, "threshold_shift_V": 0.17, "largest_force_left_eV_per_angstrom": 0.167, "dopants": {"Pr": {"effective_coordination_number": 5.13, "oxygen_bond_angstrom": 2.391, "share_of_its_oxygens_on_Si": 0.47, "share_of_its_oxygens_on_Hf": 0.84}}, "Si_O_Si_bridges": 42, "oxygens_on_one_Si": 12, "O_O_bonds": 0}, "structure_from_the_learned_potentials": {"cell_angstrom": [10.5, 10.5, 28.0], "elements": "O O Si Si Si Si O Si O O O Si O O O O O O O O Si Si Si Si O O O O O O O Si O O O O O O Si O Si O O O Si Si Si Si O O Si Si Si O O O Si O O O O O O Si Si Si O O O O O O Hf O O O Hf O Hf O O Hf Hf O Hf O O O O Hf O Hf Hf O O O O O O O O O O O O O O O O Hf O O Hf Hf O Hf O O O O Hf Hf Hf O Hf Hf Hf Hf O O O O O O Hf O O O O Hf Hf O O Hf O O O Pr O Pr Pr Pr O O", "tags": "0100001111100111010100100100001000100110110110111110111110110001001100001121112222212221222111221122212121111112122221121212122112112221121121211111111111", "positions_angstrom": [[1.488, 1.186, 6.939], [3.48, 1.372, 9.977], [5.208, 3.607, 6.283], [2.001, 6.512, 8.504], [0.108, 1.765, 7.633], [2.524, 10.424, 6.713], [9.159, 2.484, 10.948], [7.102, 2.495, 14.78], [3.834, 3.262, 11.792], [4.269, 0.766, 17.06], [8.223, 4.895, 11.623], [10.142, 4.735, 7.933], [2.964, 9.984, 8.232], [9.584, 8.411, 10.195], [4.844, 9.758, 10.263], [10.403, 4.38, 15.092], [0.076, 7.246, 5.139], [0.243, 0.036, 11.31], [6.92, 10.474, 6.151], [4.186, 7.839, 11.72], [5.449, 0.636, 6.485], [6.545, 5.991, 6.424], [4.233, 4.803, 11.634], [3.738, 6.014, 6.148], [5.057, 3.62, 7.899], [7.321, 3.384, 13.449], [7.717, 6.801, 5.669], [5.443, 2.107, 5.806], [2.614, 6.814, 5.315], [1.752, 9.341, 5.781], [2.399, 7.207, 9.856], [5.653, 4.68, 8.962], [9.348, 0.839, 7.124], [1.266, 7.563, 7.508], [6.776, 8.084, 10.386], [9.539, 5.99, 7.113], [3.376, 6.123, 7.733], [1.838, 6.365, 15.195], [8.337, 3.819, 10.385], [9.103, 8.836, 6.254], [1.556, 7.843, 15.944], [0.275, 1.572, 9.194], [10.342, 3.314, 7.153], [6.72, 1.016, 14.214], [7.168, 4.87, 12.874], [9.23, 7.217, 6.068], [2.972, 1.89, 11.455], [5.527, 8.713, 11.282], [4.62, 5.185, 10.092], [9.208, 4.463, 9.209], [0.057, 1.594, 10.782], [4.172, 0.146, 9.11], [2.707, 7.251, 11.42], [6.802, 3.768, 9.81], [9.547, 8.621, 12.798], [1.333, 8.028, 11.932], [10.455, 8.935, 11.492], [7.96, 9.428, 8.348], [1.368, 2.329, 11.415], [7.974, 10.235, 11.113], [6.523, 4.466, 5.857], [3.907, 4.44, 5.72], [3.986, 0.092, 5.966], [8.053, 9.082, 9.966], [1.427, 7.761, 5.891], [8.323, 10.082, 6.922], [5.565, 5.179, 12.547], [2.91, 5.729, 12.02], [5.176, 6.732, 5.958], [1.083, 5.178, 8.544], [6.45, 5.825, 8.075], [5.37, 0.556, 8.105], [7.496, 1.454, 18.769], [2.456, 2.718, 14.936], [7.452, 4.242, 21.038], [4.451, 8.464, 18.558], [5.527, 9.662, 17.467], [9.196, 5.489, 19.228], [7.452, 8.023, 22.417], [0.457, 6.776, 20.836], [3.952, 4.248, 21.048], [5.703, 5.359, 21.322], [3.95, 8.026, 22.423], [6.934, 7.977, 17.272], [5.702, 0.115, 21.33], [0.452, 4.247, 21.048], [9.202, 1.477, 22.81], [10.325, 0.014, 16.968], [2.201, 1.482, 22.817], [3.952, 2.778, 22.441], [5.702, 1.479, 22.808], [0.436, 6.61, 18.707], [7.567, 6.562, 18.627], [0.436, 5.168, 17.391], [2.202, 9.174, 22.854], [2.202, 3.927, 22.861], [7.957, 8.862, 14.919], [9.284, 7.85, 18.312], [9.198, 3.922, 22.859], [0.455, 9.501, 21.038], [3.944, 1.529, 20.854], [1.921, 7.595, 17.548], [2.201, 6.732, 22.801], [3.194, 0.856, 12.66], [7.451, 1.524, 20.852], [9.106, 2.7, 18.521], [2.05, 9.21, 15.259], [5.672, 5.676, 19.074], [7.688, 5.994, 13.907], [5.488, 4.246, 17.167], [6.112, 9.071, 12.759], [3.94, 6.777, 20.837], [8.029, 10.096, 13.216], [0.454, 8.024, 22.422], [5.704, 9.17, 22.849], [2.202, 0.12, 21.335], [7.452, 9.497, 21.031], [2.219, 5.705, 19.278], [5.974, 2.834, 18.527], [3.95, 9.502, 21.038], [8.828, 9.12, 16.759], [0.452, 2.777, 22.442], [3.988, 1.818, 18.68], [9.203, 6.727, 22.79], [0.263, 1.298, 18.511], [9.202, 5.358, 21.322], [2.202, 5.364, 21.326], [3.849, 6.665, 18.536], [5.661, 0.391, 19.231], [5.705, 3.924, 22.86], [8.277, 2.628, 15.859], [2.178, 0.877, 19.058], [5.7, 6.73, 22.788], [0.454, 1.529, 20.855], [7.452, 2.775, 22.438], [0.668, 2.62, 16.966], [9.16, 0.263, 19.284], [9.201, 9.168, 22.847], [10.365, 7.881, 15.831], [9.324, 3.951, 16.949], [9.204, 0.114, 21.331], [3.581, 3.531, 17.61], [7.45, 6.771, 20.834], [1.741, 4.206, 15.974], [4.531, 5.983, 16.713], [7.541, 5.093, 17.148], [5.07, 9.325, 15.552], [10.072, 6.492, 13.987], [5.726, 3.084, 15.506], [4.322, 0.924, 14.65], [5.962, 7.51, 14.784], [0.818, 0.862, 14.926], [9.46, 0.778, 13.804], [7.402, 0.1, 17.262]]}, "structure_after_r2SCAN": {"cell_angstrom": [10.5, 10.5, 28.0], "elements": "O O Si Si Si Si O Si O O O Si O O O O O O O O Si Si Si Si O O O O O O O Si O O O O O O Si O Si O O O Si Si Si Si O O Si Si Si O O O Si O O O O O O Si Si Si O O O O O O Hf O O O Hf O Hf O O Hf Hf O Hf O O O O Hf O Hf Hf O O O O O O O O O O O O O O O O Hf O O Hf Hf O Hf O O O O Hf Hf Hf O Hf Hf Hf Hf O O O O O O Hf O O O O Hf Hf O O Hf O O O Pr O Pr Pr Pr O O", "tags": "0100001111100111010100100100001000100110110110111110111110110001001100001121112222212221222111221122212121111112122221121212122112112221121121211111111111", "positions_angstrom": [[1.488, 1.186, 6.939], [3.468, 1.41, 9.916], [5.208, 3.607, 6.283], [2.001, 6.512, 8.504], [0.108, 1.765, 7.633], [2.524, 10.424, 6.713], [9.113, 2.584, 10.964], [6.904, 2.74, 14.726], [3.795, 3.259, 11.786], [3.829, 1.099, 16.702], [8.165, 5.039, 11.563], [10.142, 4.735, 7.933], [2.964, 9.984, 8.232], [9.571, 8.5, 10.219], [4.801, 9.755, 10.253], [9.969, 4.64, 14.964], [0.076, 7.246, 5.139], [0.246, 0.162, 11.312], [6.92, 10.474, 6.151], [4.17, 7.841, 11.725], [5.449, 0.636, 6.485], [6.545, 5.991, 6.424], [4.161, 4.815, 11.586], [3.738, 6.014, 6.148], [5.057, 3.62, 7.899], [7.434, 3.699, 13.558], [7.717, 6.801, 5.669], [5.443, 2.107, 5.806], [2.614, 6.814, 5.315], [1.752, 9.341, 5.781], [2.39, 7.232, 9.846], [5.653, 4.68, 8.962], [9.348, 0.839, 7.124], [1.266, 7.563, 7.508], [6.777, 8.117, 10.407], [9.539, 5.99, 7.113], [3.376, 6.123, 7.733], [1.537, 6.547, 14.956], [8.307, 3.903, 10.382], [9.103, 8.836, 6.254], [1.256, 8.028, 15.682], [0.194, 1.584, 9.189], [10.342, 3.314, 7.153], [6.561, 1.309, 14.032], [7.092, 5.068, 12.802], [9.23, 7.217, 6.068], [2.871, 1.948, 11.346], [5.498, 8.733, 11.264], [4.561, 5.168, 10.045], [9.186, 4.504, 9.196], [-0.002, 1.702, 10.768], [4.172, 0.146, 9.11], [2.668, 7.29, 11.416], [6.776, 3.788, 9.826], [9.507, 8.868, 12.787], [1.29, 8.098, 11.892], [10.447, 9.067, 11.491], [7.96, 9.428, 8.348], [1.317, 2.504, 11.28], [7.919, 10.357, 11.016], [6.523, 4.466, 5.857], [3.907, 4.44, 5.72], [3.986, 0.092, 5.966], [8.036, 9.134, 9.961], [1.427, 7.761, 5.891], [8.323, 10.082, 6.922], [5.484, 5.187, 12.481], [2.854, 5.75, 11.976], [5.176, 6.732, 5.958], [1.083, 5.178, 8.544], [6.45, 5.825, 8.075], [5.37, 0.556, 8.105], [7.161, 1.884, 18.285], [2.166, 2.935, 14.625], [7.066, 4.588, 20.62], [4.167, 8.782, 18.27], [5.136, 10.013, 17.136], [8.826, 5.768, 18.735], [7.066, 8.369, 21.999], [0.071, 7.122, 20.417], [3.566, 4.594, 20.629], [5.317, 5.705, 20.903], [3.564, 8.372, 22.004], [6.563, 8.318, 16.972], [5.316, 0.46, 20.911], [0.066, 4.593, 20.629], [8.816, 1.823, 22.392], [10.107, 0.257, 16.669], [1.815, 1.828, 22.399], [3.566, 3.124, 22.023], [5.316, 1.825, 22.389], [0.096, 6.99, 18.268], [7.177, 6.909, 18.28], [0.232, 5.38, 17.19], [1.816, 9.52, 22.436], [1.816, 4.272, 22.442], [7.838, 9.148, 14.794], [8.852, 8.218, 18.203], [8.812, 4.268, 22.441], [0.069, 9.847, 20.619], [3.558, 1.875, 20.436], [1.741, 7.925, 17.252], [1.815, 7.078, 22.382], [2.94, 0.864, 12.517], [7.065, 1.87, 20.434], [8.867, 3.055, 18.38], [1.618, 9.353, 14.883], [5.302, 5.971, 18.696], [7.476, 6.348, 13.691], [5.154, 4.621, 16.793], [6.046, 9.225, 12.696], [3.554, 7.123, 20.418], [7.915, 10.341, 13.116], [0.068, 8.37, 22.004], [5.318, 9.516, 22.431], [1.816, 0.466, 20.917], [7.066, 9.843, 20.613], [1.855, 6.075, 18.909], [5.564, 3.215, 18.171], [3.564, 9.847, 20.619], [8.533, 9.505, 16.663], [0.066, 3.123, 22.024], [3.625, 2.183, 18.302], [8.817, 7.073, 22.371], [-0.072, 1.603, 18.194], [8.816, 5.704, 20.903], [1.816, 5.71, 20.908], [3.499, 7.013, 18.174], [5.284, 0.803, 18.821], [5.319, 4.27, 22.442], [7.786, 2.8, 16.085], [1.841, 1.179, 18.716], [5.314, 7.076, 22.37], [0.068, 1.875, 20.436], [7.066, 3.121, 22.02], [0.37, 2.853, 16.669], [8.744, 0.553, 18.829], [8.815, 9.513, 22.429], [10.078, 7.92, 15.913], [9.002, 4.366, 16.847], [8.818, 0.46, 20.912], [3.192, 3.929, 17.185], [7.064, 7.117, 20.415], [1.44, 4.376, 15.725], [4.299, 6.39, 16.315], [7.164, 5.467, 16.747], [4.732, 9.675, 15.231], [9.804, 6.706, 13.857], [5.429, 3.372, 15.184], [4.176, 1.31, 14.36], [5.793, 7.78, 14.693], [0.679, 1.034, 14.69], [9.273, 1.113, 13.616], [7.006, 0.4, 16.916]]}, "notes_on_the_results": {"known_limit": "Where our DFT code holds a lanthanide's 4f shell in the core, it uses pslibrary's PAW files with an added f projector. That projector was set by agreement with VASP, so a repeat in VASP isn't wholly independent. "}, "run_times": ["melt and quench of 2 cells with the learned potential PET-MAD, 64 runs (154 atoms): 2,975 to 7,373 s each on 4 vCPUs (AMD EPYC, Intel Xeon).", "r²SCAN relaxation in our DFT code, 128 runs (154 atoms): 126 to 710 s each on 16 vCPUs (AMD EPYC, Intel Xeon).", "HSE06 single point in our DFT code, 4 runs (154 atoms): 412 to 942 s each on 16 vCPUs (AMD EPYC, Intel Xeon)."]}